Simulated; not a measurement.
{"formula": "SrPt2Al9", "space_group": "I4_1/amd", "property": "plasma frequency and Fermi velocity", "method": {"name": "r²SCAN", "program": "The DFT code and BoltzTraP2 26.3.1", "known_error": "In our tests on 28 metals, its plasma frequencies missed the measured ones by 13% in the median and were mostly too high, most of all in the magnets Fe and FeSn, at 1.7 and 2.6 times the measured."}, "notes": ["BoltzTraP2 interpolated the bands from 847 irreducible k-points. The sums over the Fermi surface are at 300 K, without spin–orbit coupling. The plasma frequency is Drude's, unscreened. All electrons are taken to have one mean free path λ, which isn't calculated. Correlations that make electrons heavier are left out."], "values": {"plasma_frequency_eV": 3.47, "rms_fermi_velocity_1e5_m_per_s": 5.2, "resistivity_times_mean_free_path_1e-16_ohm_m2": 23.6, "lowest_plasma_frequency_eV": 2.24, "highest_plasma_frequency_eV": 5.11, "resistivity_times_mean_free_path_along_best_axis_1e-16_ohm_m2": 12.2, "resistivity_times_mean_free_path_along_worst_axis_1e-16_ohm_m2": 43.9}, "structure": {"origin_choice": 2, "cell": {"a": 10.733, "c": 7.194}, "sites": [["Sr", "4a", 0, 0.75, 0.125], ["Pt", "8d", 0, 0, 0.5], ["Al", "4b", 0, 0.25, 0.375], ["Al", "32i", 0.1225, 0.0479, 0.1837]], "relaxed_in": "r²SCAN", "starting_structure": "a calculated one from the Alexandria database"}, "ground_state": {"method": "r²SCAN", "program": "dft", "energy_above_hull_meV_per_atom": 59, "magnetic_order": "none"}, "notes_on_the_results": {"notes": ["The plasma frequency is 2.24 eV in the ab plane and 5.11 along c, with a root mean square of 3.47. On their own k-mesh, these sums have 0.29 states per eV and atom at the Fermi level.", "The resistivity times λ is 43.9 × 10⁻¹⁶ Ω m² in the ab plane and 12.2 along c, with a harmonic mean of 23.6."]}, "run_times": {"this_property": ["r²SCAN single point with band energies, 9 runs (24 atoms, 108 k-points): from 12 s (bands at 29 k-points) to 55 s (bands at 847 k-points) on 16 vCPUs (AMD EPYC), summing to 4.2 min.", "BoltzTraP2, band interpolation and Boltzmann transport, 5 runs (24 atoms, 7 bands): from 4 s (29 irreducible k-points) to 11 s (847 irreducible k-points) on 4 vCPUs (AMD EPYC), summing to 28 s.", "Together these used 69 vCPU-minutes."]}}